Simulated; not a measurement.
{"material": "GaN with La on 8.33% of the cation sites, as a (0001) film at +2% biaxial strain", "wanted": "its permittivity, stiffness and piezoelectric constants", "series": ["GaN with 4 X on cation sites, in a cell of 48 formula units, as a film at +2% strain: the element X changes", "Wurtzites with 4 La on cation sites, in a cell of 48 formula units, as a film at +2% strain: the host changes", "GaN with 4 La on cation sites, in a cell of 48 formula units, as a film: the strain changes", "GaN with n La on cation sites, in a cell of 48 formula units, as a film at +2% strain: the number n changes"], "method": "Plane-wave PAW DFT in our DFT code, at 0 K, in a neutral periodic cell of 48 formula units, Ga44La4N48, with a smooth cutoff centred at 570 eV (510 in HSE06). Structures were searched with the learned potential PET-MAD, and relaxed on the forces of r²SCAN+rVV10. The cations are in one fixed quasi-random arrangement. The film is a bulk cell with no surfaces, whose plane is held at this strain from the same composition's stress-free wurtzite phase (positive is tensile). Its height is free. Values in r²SCAN, PBEsol and LDA are each relaxed again in that functional, on its own lattice. Gaps are between the last filled and the first empty level on four k-points that include Γ, after a search for lower electronic states, and HSE06's are on the r²SCAN+rVV10 structures. Optical permittivities and Born charges are by perturbation theory, on k-points that our DFT code refines. The ions' harmonic response, the stiffness and the Berry phases are by finite differences on a shifted 2×2×2 k-mesh.", "definitions": "Permittivities are relative and at fixed strain, stiffnesses are at fixed field, and piezoelectric constants are the proper ones. All are those of one domain, with no part from moving walls, hopping defects or a change of phase. Axis 3 is c, from a cation to the anion that it bonds along c, and the tensors are averaged about it. d33f = e33/C33 and e31f = e31 − e33·C13/C33 are a clamped film's, kt² = e33²/(e33² + ε₀·ε33·C33), and the sound speed is the longitudinal one at open circuit. Stiffnesses are the slopes of the stress in the strained state, and C13 is that of σ3. The effective polar frequency is that at which one vibration with all the Born charges' strength would give the ions' part of the permittivity. The shifts are means along axis 3, for a field or a strain along it, and linearity is tested only there. Coordinations are Hoppe's effective ones.", "known_errors": ["Mean errors of r²SCAN+rVV10 against measurements at room temperature, with marks that were set beforehand: undoped wurtzites' stiffness, 5% on 15 values (mark 10%); undoped wurtzites' piezoelectric constants, 17% on 6 values (mark 20%); undoped wurtzites' static permittivity, 8% on 5 values (mark 15%); d33 in wurtzite alloys other than AlScN, 57% on 4 values (mark 30%), which misses; their gain in d33, 37% on 6 changes with doping (mark 50%); wurtzites' optical permittivity, 12% on 11 values (mark 10%) and 37% on 5 changes with doping (mark 50%), which misses.", "For GaN alone, the sizes were off by these amounts: static permittivity +0 to +1% (2 values); stiffness −2 to +5% (5 values); optical permittivity +1% (1 value).", "Most alloys' measured values are films' or resonators', and laboratories differ by up to about half, so that error may not all be the method's. Strained films, GaN's piezoelectric constants and hosts other than AlN, GaN and ZnO weren't checked against measurements.", "Against denser k-meshes, in three alloys, the semilocal permittivities, stiffnesses and e33 moved by 0.2% at most, and the shears' e by under 2%.", "In 8 polar cells VASP, along our DFT code's patterns of shifts, differed on average by 12.6% in the ions' part of ε33, 1.2% in e33 and 0.3% in C33.", "In 12 nitride alloys, the standard deviation between two or three quasi-random arrangements was 0 to 8% in e33, 1 to 12% in d33f and 0 to 5% in ε33."], "phases": {"wurtzite": {"static_permittivity_33": {"r²SCAN+rVV10": 12.69, "r²SCAN": 12.79, "PBEsol": 13.58, "LDA": 13.03}, "static_permittivity_11": {"r²SCAN+rVV10": 11.83, "r²SCAN": 11.94, "PBEsol": 12.48, "LDA": 12.03}, "optical_permittivity_33": {"r²SCAN+rVV10": 5.97, "r²SCAN": 5.96, "PBEsol": 6.56, "LDA": 6.34}, "optical_permittivity_11": {"r²SCAN+rVV10": 5.99, "r²SCAN": 5.98, "PBEsol": 6.55, "LDA": 6.36}, "e33_C_per_m2": {"r²SCAN+rVV10": 1.16, "r²SCAN": 1.1, "PBEsol": 1.18, "LDA": 1.24}, "e31_C_per_m2": {"r²SCAN+rVV10": -0.29, "r²SCAN": -0.25, "PBEsol": -0.3, "LDA": -0.34}, "e15_C_per_m2": {"r²SCAN+rVV10": -0.25, "r²SCAN": -0.22, "PBEsol": -0.23, "LDA": -0.27}, "d33f_pm_per_V": {"r²SCAN+rVV10": 3.75, "r²SCAN": 3.59, "PBEsol": 4.05, "LDA": 3.96}, "e31f_C_per_m2": {"r²SCAN+rVV10": -0.65, "r²SCAN": -0.58, "PBEsol": -0.66, "LDA": -0.72}, "thickness_coupling_kt2_percent": {"r²SCAN+rVV10": 3.7, "r²SCAN": 3.4, "PBEsol": 3.8, "LDA": 4.1}, "C33_GPa": {"r²SCAN+rVV10": 311, "r²SCAN": 307, "PBEsol": 291, "LDA": 312}, "C11_GPa": {"r²SCAN+rVV10": 277, "r²SCAN": 273, "PBEsol": 262, "LDA": 279}, "C12_GPa": {"r²SCAN+rVV10": 106, "r²SCAN": 101, "PBEsol": 99, "LDA": 107}, "C13_GPa": {"r²SCAN+rVV10": 94, "r²SCAN": 91, "PBEsol": 90, "LDA": 97}, "C44_GPa": {"r²SCAN+rVV10": 84, "r²SCAN": 84, "PBEsol": 79, "LDA": 83}, "sound_speed_along_c_km_per_s": {"r²SCAN+rVV10": 7.32, "r²SCAN": 7.29, "PBEsol": 7.1, "LDA": 7.26}, "gap_eV": {"r²SCAN+rVV10": 1.79, "r²SCAN": 1.79, "PBEsol": 1.36, "LDA": 1.54, "HSE06": 2.69}, "lattice_constants_A": {"r²SCAN+rVV10": [3.313, 5.185], "r²SCAN": [3.321, 5.198], "PBEsol": [3.318, 5.189], "LDA": [3.287, 5.143]}, "what_explains_them_in_r²SCAN+rVV10": {"c_over_a": 1.565, "mean_u": 0.3842, "least_and_most_buckling_of_a_column_A": [0.4, 0.67], "volume_per_cation_site_A3": 24.65, "density_g_per_cm3": 6.029, "by_element": {"Ga": {"coordination": 4.0, "bond_A": 1.974, "bader_charge_e": 1.64, "born_charge_11_33_e": [2.7, 2.79], "shift_against_N_pm_per_MV_per_cm": 0.28, "shift_against_N_pm_per_percent_of_strain": 0.9}, "La": {"coordination": 4.2, "bond_A": 2.353, "bader_charge_e": 1.87, "born_charge_11_33_e": [3.84, 4.02], "shift_against_N_pm_per_MV_per_cm": 0.56, "shift_against_N_pm_per_percent_of_strain": 2.49}, "N": {"coordination": 3.8, "bond_A": 1.98, "bader_charge_e": -1.66, "born_charge_11_33_e": [-2.79, -2.89]}}, "mean_stress_in_the_plane_GPa": 6.9, "effective_polar_frequency_11_33_per_cm": [476, 460], "ions'_part_of_the_permittivity_33": {"linear": 6.72, "between fields of ±1 MV/cm": 6.73}, "with_the_ions_clamped": {"e33_C_per_m2": -0.84, "C33_GPa": 389}, "ions'_part_of_e33_C_per_m2": {"linear": 2.0, "between strains of ±0.5%": 2.0}}}}, "changes": {"from": "GaN with La on 8.33% of the cation sites, as a (0001) film at 0% biaxial strain", "the wurtzite phase's static permittivity along c": {"r²SCAN+rVV10": 0.26, "r²SCAN": 0.25, "PBEsol": 0.35, "LDA": 0.31, "methods_agree_on_the_sign": "yes"}, "the wurtzite phase's e33, in C/m²": {"r²SCAN+rVV10": 0.24, "r²SCAN": 0.24, "PBEsol": 0.25, "LDA": 0.25, "methods_agree_on_the_sign": "yes"}, "the wurtzite phase's d33 with its plane clamped, in pm/V": {"r²SCAN+rVV10": 1.02, "r²SCAN": 1.02, "PBEsol": 1.12, "LDA": 1.04, "methods_agree_on_the_sign": "yes"}, "the wurtzite phase's thickness coupling kt², in %": {"r²SCAN+rVV10": 1.5, "r²SCAN": 1.5, "PBEsol": 1.5, "LDA": 1.6, "methods_agree_on_the_sign": "yes"}, "the wurtzite phase's C33, in GPa": {"r²SCAN+rVV10": -26, "r²SCAN": -26, "PBEsol": -25, "LDA": -27, "methods_agree_on_the_sign": "yes"}}, "r²SCAN+rVV10_structure_of_the_wurtzite_phase": {"cell_A": [[9.94, 0.0, 0.0], [0.0, 11.478, 0.0], [0.0, 0.0, 10.371]], "fractional_positions": {"Ga": "0.9986 0.0032 0.0002; 0.1640 0.2510 0.9981; 0.0019 0.1670 0.2510; 0.1532 0.4140 0.2451; 0.9920 0.9993 0.5010; 0.1577 0.2529 0.5005; 0.9994 0.1673 0.7494; 0.1606 0.4201 0.7559; 0.9973 0.5010 0.0004; 0.1632 0.7498 0.0008; 0.0035 0.6684 0.2510; 0.1559 0.9160 0.2449; 0.9909 0.4974 0.5015; 0.1554 0.7559 0.5012; 0.0007 0.6650 0.7500; 0.1606 0.9157 0.7589; 0.3314 0.0008 0.0034; 0.5007 0.2457 0.0075; 0.3281 0.1756 0.2462; 0.5120 0.4030 0.2493; 0.5096 0.2421 0.4931; 0.3298 0.1573 0.7554; 0.3301 0.5027 0.0131; 0.4928 0.7545 0.9926; 0.3261 0.6863 0.2481; 0.5028 0.9223 0.2427; 0.5084 0.7550 0.5094; 0.3241 0.6720 0.7539; 0.5010 0.9169 0.7572; 0.6697 0.0008 0.9990; 0.8344 0.2484 0.9998; 0.6726 0.1617 0.2495; 0.8376 0.4076 0.2517; 0.6779 0.9953 0.4989; 0.8340 0.2477 0.4999; 0.6689 0.1551 0.7477; 0.8409 0.4155 0.7521; 0.6699 0.4931 0.0031; 0.8421 0.7552 0.9963; 0.8417 0.9220 0.2499; 0.6825 0.4983 0.5060; 0.8360 0.7504 0.5079; 0.6744 0.6704 0.7534; 0.8372 0.9173 0.7510", "La": "0.3349 0.9995 0.4893; 0.4997 0.4072 0.7475; 0.3282 0.5047 0.4722; 0.6649 0.6713 0.2430", "N": "0.0004 0.0071 0.1879; 0.1624 0.2520 0.1856; 0.9981 0.1627 0.4419; 0.1310 0.4051 0.4298; 0.0002 0.0023 0.6920; 0.1676 0.2508 0.6931; 0.9998 0.1674 0.9386; 0.1649 0.4179 0.9472; 0.9942 0.5028 0.1888; 0.1609 0.7515 0.1879; 0.9972 0.6620 0.4426; 0.1344 0.9088 0.4302; 0.9998 0.4992 0.6919; 0.1606 0.7546 0.6922; 0.0010 0.6652 0.9385; 0.1632 0.9167 0.9486; 0.3286 0.0054 0.2001; 0.5029 0.2401 0.1938; 0.3301 0.2007 0.4299; 0.5336 0.4039 0.4432; 0.3279 0.9921 0.7161; 0.4985 0.2104 0.6774; 0.3324 0.1683 0.9454; 0.4953 0.4155 0.9713; 0.3322 0.5038 0.2086; 0.4725 0.7689 0.1746; 0.3332 0.7091 0.4353; 0.5347 0.9050 0.4277; 0.3088 0.5135 0.6990; 0.4992 0.7503 0.7002; 0.3290 0.6675 0.9435; 0.5015 0.9214 0.9445; 0.6722 0.9991 0.1870; 0.8374 0.2447 0.1901; 0.6744 0.1586 0.4381; 0.8352 0.4117 0.4408; 0.6705 0.9919 0.6904; 0.8313 0.2485 0.6907; 0.6669 0.1672 0.9392; 0.8352 0.4135 0.9407; 0.6737 0.4736 0.1870; 0.8619 0.7662 0.1816; 0.6698 0.6641 0.4682; 0.8361 0.9128 0.4405; 0.6935 0.5106 0.6931; 0.8393 0.7537 0.6970; 0.6679 0.6671 0.9504; 0.8350 0.9200 0.9391"}}, "run_times": ["one phase's search with PET-MAD, and its r²SCAN+rVV10 relaxations in our DFT code (96 atoms): 190 s on 4 vCPUs (AMD EPYC).", "one phase's search with PET-MAD, and its r²SCAN+rVV10 relaxations in our DFT code (96 atoms): 157 s on 8 vCPUs (AMD EPYC).", "one phase's r²SCAN+rVV10 relaxations in our DFT code as a clamped film, with starts and steps from PET-MAD (96 atoms): 128 s on 8 vCPUs (AMD EPYC).", "r²SCAN+rVV10 relaxations and responses to fields and strains, for 1 phase, in our DFT code (96 atoms): 158 s on one H200.", "the phases relaxed again in r²SCAN, in our DFT code, with steps from PET-MAD (96 atoms): 93 s on 8 vCPUs (AMD EPYC).", "r²SCAN relaxations and responses to fields and strains, for 1 phase, in our DFT code (96 atoms): 82 s on one H200.", "the phases relaxed again in PBEsol, in our DFT code, with steps from PET-MAD (96 atoms): 89 s on 8 vCPUs (AMD EPYC).", "PBEsol relaxations and responses to fields and strains, for 1 phase, in our DFT code (96 atoms): 71 s on one H200.", "the phases relaxed again in LDA, in our DFT code, with steps from PET-MAD (96 atoms): 94 s on 8 vCPUs (AMD EPYC).", "LDA relaxations and responses to fields and strains, for 1 phase, in our DFT code (96 atoms): 64 s on one H200.", "HSE06 single points in our DFT code, with a search for lower electronic states (96 atoms): 11 s on one H200."]}